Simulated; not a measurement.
{"formula": "CePtSi", "space_group": "I4_1md", "property": "electric field gradients and quadrupole couplings", "method": {"name": "r²SCAN", "program": "dft", "known_error": "These runs use the DFT code's usual PAW data, as the ground state did."}, "notes": ["The gradients are for atoms at rest. Vzz is the tensor's principal value of largest size.", "Spin–orbit coupling is left out, which can move the gradients at and beside Ce and Pt. In our tests it moved some heavy elements' by next to nothing, and Bi's in Bi₂Se₃ by over half.", "We haven't compared a gradient at Pt with measurement, so the known error doesn't cover it.", "The remaining notes are on the crystal's structure and ground state.", "r²SCAN leaves the 4f electron of trivalent Ce at the Fermi level, which can make an insulator a metal. A partly filled 4f shell has several states in r²SCAN, and a calculation can end in one that is up to 0.1 eV per atom above the lowest.", "r²SCAN can give a metal moments that are too large, or that the real one lacks, and can choose the wrong order."], "caution": "Some of these results are doubtful; see the notes after them.", "values": {"sites": {"Ce": {"Vzz_1e21_V_per_m2": null}, "Pt": {"Vzz_1e21_V_per_m2": 45.5, "asymmetry": 0.01, "Vzz_axis": "at right angles to c"}, "Si": {"Vzz_1e21_V_per_m2": 1.68, "asymmetry": 0.25}}}, "structure": {"cell": {"a": 4.195, "c": 14.569}, "sites": [["Ce", "4a", 0, 0, 0], ["Pt", "4a", 0, 0, 0.4127], ["Si", "4a", 0, 0, 0.5799]], "relaxed_in": "r²SCAN", "starting_structure": "a calculated one from the Materials Project"}, "ground_state": {"method": "r²SCAN", "program": "dft", "energy_above_hull_meV_per_atom": 0, "magnetic_order": "antiferromagnetic", "kind_of_order_is_decided_in_this_method": false}, "notes_on_the_results": {"notes": ["In 10²¹ V/m², Vzz comes out as −1.11 (asymmetry 0.72) at Ce. That isn't given as a value, since the f shell may be partly filled, and this calculation can't be relied on for which of its orbitals are filled.", "Among the atoms of Pt, Vzz lies along 2 different directions.", "By Löwdin's projections in the DFT code, Pt's d orbitals hold 8.95 electrons, and dxy + dx²−y² − (dxz + dyz)/2 − dz² is −0.12, with z along the axis of Vzz. These counts move charge from anions to cations, so they compare only between sites with like neighbours, and to about 0.03 electron. A positive imbalance makes Vzz more positive, but uneven p orbitals, which aren't counted, often outweigh it.", "The gradient at Pt is what is left of large parts that cancel.", "At Si, a coarser mesh of k-points may change the gradient by up to a quarter, or by 0.04 × 10²¹ V/m² where it is small.", "The gradients are those of the magnetic state, whose order, uneven filling of the orbitals or slight distortion can give a site a gradient or an asymmetry that the structure's symmetry forbids. Where it makes a site's atoms differ, the largest is given. Vzz runs from −1.11 to −1.05 at Ce and from +1.47 to +1.68 at Si.", "The remaining notes are on the crystal's structure and ground state.", "The magnetic order is undecided, since the lowest states are too close to rank with confidence."]}, "run_times": {"this_property": ["r²SCAN single point with electric field gradients (24 atoms, 384 k-points, spin-polarised): 8.8 min on 16 vCPUs (Intel Xeon).", "r²SCAN single point with electric field gradients on a coarser k-mesh as a check (24 atoms, 175 k-points, spin-polarised): 8.8 min on 16 vCPUs (Intel Xeon).", "r²SCAN single point (24 atoms, 200 k-points, spin-polarised): 28 min on 16 vCPUs (AMD EPYC).", "Together these used 12 vCPU-hours."]}}